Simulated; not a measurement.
{"formula": "Ba3O2(AsO4)", "space_group": "Cmc2_1", "property": "spontaneous polarisation and its reversal", "method": {"name": "r²SCAN, with a search for a non-polar structure from which the Berry phase could be followed, at 0 K", "program": "The DFT code, with our own scripts for that search", "known_error": "The error of these figures isn't known, since our tests against measurement counted no such run."}, "notes": ["References were sought only in the crystal's primitive cell. An antipolar order that needs a larger cell wasn't tried, and could lie far lower, even below the crystal.", "The remaining notes are on the crystal's structure and ground state.", "Where the moments lie on non-metals, the gap in r²SCAN can be far narrower than a hybrid functional's.", "r²SCAN can choose the wrong magnetic order, or give one to a crystal that really has none."], "caution": "Some of these results are doubtful; see the notes after them.", "values": {"spontaneous_polarisation_μC_per_cm2": null, "switching_barrier_upper_bound_meV_per_atom": null, "polar_well_depth_upper_bound_meV_per_atom": null, "ideal_switching_field_upper_bound_MV_per_cm": null}, "structure": {"cell": {"a": 10.492, "b": 13.189, "c": 5.725}, "sites": [["Ba", "4a", 0, 0.1066, 0], ["Ba", "8b", 0.1949, 0.3903, 0.0291], ["As", "4a", 0, 0.3055, 0.5676], ["O", "4a", 0, 0.2949, 0.2725], ["O", "4a", 0, 0.4283, 0.6595], ["O", "8b", 0.131, 0.248, 0.6826], ["O", "8b", 0.161, 0.0073, 0.2672]], "relaxed_in": "r²SCAN", "starting_structure": "a calculated one from the Alexandria database"}, "ground_state": {"method": "r²SCAN", "program": "dft", "energy_above_hull_meV_per_atom": 103, "magnetic_order": "ferromagnetic", "kind_of_order_is_decided_in_this_method": false}, "notes_on_the_results": {"notes": ["Those differ slightly, which adds to the error of any difference between the runs, and can by itself fail a check.", "No polarisation or barrier is given. The reference is a non-polar structure halfway to the reversed crystal, but the electrons' state and its Berry phase couldn't be followed smoothly to it. Each atom is taken straight to a nearby place of its kind in the reversed copy, so routes on which a group turns far, and most on which layers slide, aren't tried.", "Relaxed with its symmetry held, the reference has space group P2_1/m, and came out 0.8 meV per atom above the crystal.", "With its own axes and origin, it has a = 7.813 Å, b = 6.015 Å, c = 8.235 Å and beta = 103.68°, with Ba at 2e (0.0755, 0.25, 0.2514), Ba at 2e (0.6182, 0.25, 0.8956), Ba at 2e (0.6553, 0.25, 0.4342), As at 2e (0.1424, 0.25, 0.7845), O at 2e (0.0357, 0.25, 0.5811), O at 2e (0.9912, 0.25, 0.902), O at 4f (0.2739, 0.0211, 0.8294) and O at 4f (0.3606, 0.042, 0.3201).", "This reference did relax, but we give no depth for the polar well where a calculation on its route failed or is in doubt.", "The search went on to far references, which take a large shear, or a shift of over 1.2 Å for some atom or 0.56 Å as a root mean square. Their paths' values are printed only for comparison, since a real crystal may well not switch by so long a route.", "A far one, in space group C2/m, lies 63.8 meV per atom above the crystal. Its unrelaxed path's barrier is 315 meV per atom, and it carries 91.2 μC/cm².", "A far one, in space group P-1, lies 157 meV per atom above the crystal. It gives no polarisation, since it came out with no gap, or one under 0.15 eV, which in a magnet may be a failing of the calculation.", "The remaining notes are on the crystal's structure and ground state.", "The magnetic order is undecided, since the lowest states are too close to rank with confidence.", "A distortion to a lower symmetry strains the crystal by up to 0.4% and shifts atoms by up to 0.10 Å, which is averaged out in the structure that is given."]}, "run_times": {"this_property": ["r²SCAN relaxation, 7 runs (20 atoms, spin-polarised): from 16 s (48 k-points, 2 steps) to 2.2 min (100 k-points, 7 steps) on 16 vCPUs (AMD EPYC), summing to 6.8 min.", "r²SCAN single point with band energies, 5 runs (20 atoms, 96 k-points, spin-polarised): from 18 s (bands at 16 k-points) to 44 s (bands at 67 k-points) on 16 vCPUs, summing to 2.7 min.", "r²SCAN single point with Berry-phase polarisation (20 atoms, 80 k-points, spin-polarised): 96 s on 16 vCPUs (AMD EPYC).", "r²SCAN single point with Berry-phase polarisation, 32 runs (20 atoms, spin-polarised): from 10 s (45 k-points) to 71 s (80 k-points) on 16 vCPUs, summing to 13 min.", "The learned potential PET-OMat, screening of polarisation-switching paths (20 atoms, 2 paths): 18 s on 4 vCPUs (Intel Xeon).", "r²SCAN single point, 2 runs (20 atoms, spin-polarised): 13 s (96 k-points) and 87 s (240 k-points) on 16 vCPUs (AMD EPYC).", "Together these used 7.0 vCPU-hours."]}}